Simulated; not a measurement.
{"formula": "La3GdO4Cl4", "space_group": "Pmm2", "property": "altermagnetism and spin splitting", "method": {"name": "r²SCAN", "program": "dft", "known_error": "Its classing of a given order agreed with a second analysis for all 137 antiferromagnets in our tests, so it is as sure as the calculated order and structure."}, "notes": ["These values belong to the calculated collinear order, which may well not be the real one, and another order would have others.", "The remaining notes are on the crystal's structure and ground state.", "The gap in r²SCAN is typically 20 to 30% too narrow, by our tests.", "r²SCAN can choose the wrong magnetic order, or give one to a crystal that really has none."], "caution": "The crystal's structure or ground state is in some doubt; see the notes after the results.", "values": {"is_altermagnet": false, "largest_spin_moment_within_a_sphere_μB": 6.86}, "structure": {"cell": {"a": 4.074, "b": 8.146, "c": 6.911}, "sites": [["La", "1a", 0, 0, 0], ["La", "2h", 0.5, 0.2521, 0.3539], ["Gd", "1b", 0, 0.5, 0.0157], ["O", "1c", 0.5, 0, 0.1777], ["O", "1d", 0.5, 0.5, 0.1731], ["O", "2g", 0, 0.256, 0.1757], ["Cl", "1a", 0, 0, 0.5461], ["Cl", "1b", 0, 0.5, 0.553], ["Cl", "2h", 0.5, 0.2553, 0.8123]], "relaxed_in": "r²SCAN", "starting_structure": "a calculated one from the Materials Project"}, "ground_state": {"method": "r²SCAN", "program": "dft", "energy_above_hull_meV_per_atom": 7, "magnetic_order": "antiferromagnetic", "kind_of_order_is_decided_in_this_method": false}, "notes_on_the_results": {"notes": ["In the calculated order, spins are opposed in all of the Gd–Gd pairs at 4.07 Å. The real crystal's pattern can be another.", "It isn't an altermagnet, since a translation takes one spin's atoms to the other's, which makes the two spins' bands the same at every k-point. None of the orders that were searched is one.", "The remaining notes are on the crystal's structure and ground state.", "The magnetic order is undecided, since the lowest states are too close to rank with confidence.", "The gap depends on the order: in r²SCAN and on the same k-points, another state, with a net moment of 7.0 μB per formula unit, has a gap that is 0.11 eV narrower."]}}